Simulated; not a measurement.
{"formula": "BaFe2(PO4)2", "space_group": "P1", "property": "vacancy", "of": {"defect": "O vacancy", "charge": 0}, "method": {"name": "r²SCAN+U (U = 2.5 eV on Fe) supercell, relaxed in a fixed cell", "program": "dft", "known_error": ""}, "notes": ["Only the neutral defect was calculated, though in a crystal with a gap a charged one may cost less.", "An element's sites are numbered in the order in which the structure lists them.", "The remaining notes are on the crystal's structure and ground state.", "In our tests on oxides, the gap in r²SCAN with a U missed measured ones by 0.5 eV on average, and was about as often too wide as too narrow.", "r²SCAN+U can choose the wrong magnetic order, or give one to a crystal that really has none.", "With a U, an order of the d orbitals can distort a crystal far more than it really does."], "caution": "Some of these results are doubtful; see the notes after them.", "structure": {"cell": {"a": 4.882, "b": 4.887, "c": 8.27, "alpha": 73.25, "beta": 73.7, "gamma": 60.16}, "sites": [["Ba", "1a", 0, 0, 0], ["Fe", "1a", 0.1728, 0.1665, 0.4898], ["Fe", "1a", 0.8265, 0.8405, 0.5106], ["P", "1a", 0.4232, 0.4301, 0.7279], ["P", "1a", 0.5822, 0.5792, 0.2728], ["O", "1a", 0.1552, 0.4438, 0.6528], ["O", "1a", 0.2579, 0.853, 0.3394], ["O", "1a", 0.3497, 0.3614, 0.9215], ["O", "1a", 0.4347, 0.7567, 0.6679], ["O", "1a", 0.5769, 0.2495, 0.3419], ["O", "1a", 0.6369, 0.6411, 0.0791], ["O", "1a", 0.7536, 0.1609, 0.665], ["O", "1a", 0.8579, 0.5733, 0.3352]], "relaxed_in": "r²SCAN+U (U = 2.5 eV on Fe)", "starting_structure": "a calculated one from the Materials Project"}, "values": {"formation_energy_with_its_atom_put_in_its_element_eV": null, "element_as": null, "change_of_net_moment_muB": null}, "ground_state": {"method": "r²SCAN+U", "program": "dft", "energy_above_hull_meV_per_atom": 0, "magnetic_order": "antiferromagnetic"}, "notes_on_the_results": {"notes": ["Those differ slightly, which adds to the error of any difference between the runs, and can by itself fail a check.", "Its energy isn't settled. It changes how the orbitals are filled over 5.1 Å away, so the supercell has left the crystal's state. In a supercell of 130 atoms that repeats every 10.9 Å, the calculation gave 4.78 eV for the vacancy on O6, against O₂'s fitted energy. The vacancy is set against the supercell relaxed without it, which lies 0.06 eV under the undistorted crystal. A lone vacancy's energy in this crystal may be very different, so nothing here counts as a value. A learned potential (PET-OMat) gave DFT its first guess.", "The remaining notes are on the crystal's structure and ground state.", "The crystal's relaxation began in space group R-3 with 13 atoms in the primitive cell, and didn't keep that symmetry."]}, "run_times": {"this_property": ["The learned potential PET-OMat, relaxations of a supercell with a vacancy (129 atoms, 8 defect positions): 5.5 min on 16 vCPUs (AMD EPYC).", "r²SCAN+U relaxation in a fixed cell, 23 runs (8 k-points, spin-polarised): from 7.6 min (129 atoms, 6 steps) to 60 min (129 atoms, 35 steps) on 16 vCPUs (Intel Xeon), summing to 11 h.", "r²SCAN+U single point, 4 runs (spin-polarised): from 16 s (26 atoms, 40 k-points) to 5.9 min (129 atoms, 18 k-points) on 16 vCPUs (Intel Xeon), summing to 12 min.", "r²SCAN+U relaxation in a fixed cell (129 atoms, 8 k-points, spin-polarised, 9 steps): 4.3 h on 16 vCPUs (Intel Xeon).", "r²SCAN+U single point, with its SCF unconverged (130 atoms, 18 k-points, spin-polarised): 55 min on 32 vCPUs (Intel Xeon).", "r²SCAN+U single point (130 atoms, 18 k-points, spin-polarised): 3.9 h on 32 vCPUs (Intel Xeon).", "Together these used 400 vCPU-hours.", "Its runs, timed or not, include those on the perfect crystal, but not any shared ones behind its element's energy."]}}